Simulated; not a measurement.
{"formula": "Rb2MnS2", "space_group": "Ibam", "property": "magnetocrystalline anisotropy and orbital moments", "method": {"name": "r²SCAN with spin–orbit coupling, in the projected form, by second variation", "program": "dft", "known_error": "On insulators with first-row d³ or high-spin d⁵ ions in our tests, it missed the measured anisotropy by up to 0.35 meV per magnetic atom. On eight of those in the DFT code, second variation missed by up to 0.13 meV, which was half of that crystal's measured value, and gave the wrong sign for one with a tiny anisotropy. r²SCAN has no unique form for spins that can tilt. On 60 random magnets with small cells, in the DFT code but with older PAW data and coarser k-meshes, the spin–orbit part in its multicollinear form, which we trust less, differed from the projected form's by a median of 21%, and had the other sign for 6. In the projected form, second variation came within 10% of self-consistent runs for 56 of the 58 of those that had both."}, "notes": ["These values belong to the calculated collinear order, which may well not be the real one, and another order would have others.", "The anisotropy is for 0 K, and includes the dipolar energy. We haven't tested the orbital moments against measurements.", "The remaining notes are on the crystal's structure and ground state.", "Without a U, the gap in r²SCAN+rVV10 of a compound with moments on an open d shell can be several times too narrow.", "r²SCAN+rVV10 can choose the wrong magnetic order, or give one to a crystal that really has none."], "caution": "Some of these results are doubtful; see the notes after them.", "values": {"anisotropy_constant_MJ_per_m3": 0.0001, "anisotropy_energy_meV_per_magnetic_atom": 0.0001, "hard_axis": "c", "direction_is_clear_of_the_known_error": false, "orbital_moments_μB": {"spins along a": {"Mn": 0.006}, "spins along b": {"Mn": 0.006}}}, "structure": {"cell": {"a": 7.072, "b": 13.127, "c": 6.184}, "sites": [["Rb", "8j", 0.1561, 0.3516, 0], ["Mn", "4a", 0, 0, 0.25], ["S", "8j", 0.1856, 0.0997, 0]], "relaxed_in": "r²SCAN+rVV10", "starting_structure": "a measured one from the Crystallography Open Database"}, "ground_state": {"method": "r²SCAN+rVV10", "program": "dft", "energy_above_hull_meV_per_atom": 0, "magnetic_order": "antiferromagnetic"}, "notes_on_the_results": {"notes": ["In the calculated order, spins are opposed in all of the Mn–Mn pairs at 3.09 Å. The real crystal's pattern can be another.", "Spin–orbit coupling is added to the collinear state by second variation. In r²SCAN the spin moments within atomic spheres are Mn ±4.07 μB. Without spin–orbit coupling, and on a rough k-mesh, the gap is about 2.8 eV.", "The easiest direction comes out as a. Spins along b cost 0.0001 meV per magnetic atom more, and along c, the hardest, 0.1113. The barrier between the first two is K = 0.0001 MJ/m³. K is less than semilocal functionals usually miss by in an insulator, so which direction is easier isn't settled.", "In meV per magnetic atom, the energy along b less that along a is made of −0.0009 from spin–orbit coupling in second variation and +0.0010 from the dipolar fields between the atoms (without a sample's shape). Half the change in each element's spin–orbit energy is Rb +0.0013, Mn −0.0023, S +0.0000. That splits what two elements cause together equally between them, and would add up to the first part if second order were exact.", "Orbital moments are means over a site's atoms, projected on orthogonalised (Löwdin) atomic orbitals, in second variation, and positive where parallel to the atom's spin.", "The dipolar part is summed over the spin density of the run without spin–orbit coupling. It leaves out each atom's field on itself, taking an atom to be all the points that lie nearest to it. With touching spheres as the atoms, it would be +0.0009 meV per magnetic atom, in place of +0.0010.", "In its projected form, r²SCAN sees the spin density only along the direction that is being tested, so a tilt of the spins away from that direction has no exchange field.", "The finest k-mesh has 256 points, with a smearing of 0.05 eV. The directions are compared by their free energies at that smearing. The PAW data and the cutoff, of 528 eV, are the defaults of the DFT code."]}, "run_times": {"this_property": ["r²SCAN single point (10 atoms, 32 k-points, spin-polarised): 35 s on 4 vCPUs (Intel Xeon).", "NumPy and SciPy, dipolar sum over the spin density: 17 s on 4 vCPUs (Intel Xeon).", "r²SCAN single point with force-theorem magnetic anisotropy, continued from the converged state, 2 runs (10 atoms, 32 k-points, spin-polarised): 84 s and 3.7 min (256-point k-mesh for the non-self-consistent bands) on 4 vCPUs (Intel Xeon).", "Together these used 24 vCPU-minutes."]}}